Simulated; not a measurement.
{"formula": "Rb4TlLa3O8", "space_group": "R-3m", "property": "effective masses", "method": {"name": "r²SCAN without spin–orbit coupling or phonons, as the bare bands' conductivity masses, averaged over each edge's carriers at 300 K", "program": "The DFT code and BoltzTraP2 26.3.1", "known_error": "In our tests against HSE06 with spin–orbit coupling, r²SCAN's mean masses were 8% off for the electrons of 12 semiconductors and 13% off for the holes of nine, which were mostly too light."}, "notes": ["A carrier's mass is the harmonic mean over directions.", "The distance to the next band is the least at one k-point, among the states within 0.1 eV of the edge.", "The calculated cell is nearly 4 copies of a smaller one. That folds the bands, so the next band can be the same one, brought from another wavevector.", "The remaining notes are on the crystal's structure and ground state.", "The gap in r²SCAN is typically 20 to 30% too narrow, by our tests."], "values": {"electron_mass_mₑ": 0.42, "electron_masses_by_direction_mₑ": {"in the ab plane": 0.36, "along c": 0.59}, "electron_density_of_states_mass_mₑ": 0.41, "effective_density_of_conduction_states_at_300_K_per_cm3": 6.6e+18, "distance_to_the_next_conduction_band_eV": 2.27, "hole_mass_mₑ": 2.5, "hole_masses_by_direction_mₑ": {"in the ab plane": 2.2, "along c": 3.7}, "hole_density_of_states_mass_mₑ": 4.1, "effective_density_of_valence_states_at_300_K_per_cm3": 2.1e+20, "distance_to_the_next_valence_band_eV": 0.0}, "structure": {"cell": {"a": 7.343, "c": 19.624}, "sites": [["Rb", "3a", 0, 0, 0], ["Rb", "9e", 0.5, 0, 0], ["Tl", "3b", 0, 0, 0.5], ["La", "9d", 0.5, 0, 0.5], ["O", "6c", 0, 0, 0.2268], ["O", "18h", 0.164, 0.836, 0.5626]], "relaxed_in": "r²SCAN", "starting_structure": "a calculated one from the Alexandria database"}, "ground_state": {"method": "r²SCAN", "program": "dft", "energy_above_hull_meV_per_atom": 37, "magnetic_order": "none"}, "notes_on_the_results": {"notes": ["Two bands meet at the valence top, to within 5 meV."]}, "run_times": {"this_property": ["r²SCAN single point with band energies, 2 runs (16 atoms, 3×3×3 k-mesh): 10 s (bands at 3 k-points) and 21 s (bands at 32 k-points) on 4 vCPUs (Intel Xeon).", "r²SCAN single point with band energies, 4 runs (16 atoms, 3×3×3 k-mesh): from 15 s (bands at 104 k-points) to 32 s (bands at 320 k-points) on 16 vCPUs (Intel Xeon), summing to 92 s.", "BoltzTraP2, band interpolation and Boltzmann transport (16 atoms, 11 bands, 259 irreducible k-points): 11 s on 4 vCPUs (AMD EPYC).", "Together these used 27 vCPU-minutes."]}}